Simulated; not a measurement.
{"formula": "Fe2MnGa", "space_group": "I4/mmm", "property": "plasma frequency and Fermi velocity", "method": {"name": "r²SCAN", "program": "The DFT code and BoltzTraP2 26.3.1", "known_error": "In our tests on 28 metals, its plasma frequencies missed the measured ones by 13% in the median and were mostly too high, most of all in the magnets Fe and FeSn, at 1.7 and 2.6 times the measured."}, "notes": ["BoltzTraP2 interpolated the bands from 195 irreducible k-points. The sums over the Fermi surface are at 300 K, without spin–orbit coupling. The plasma frequency is Drude's, unscreened. All electrons are taken to have one mean free path λ, which isn't calculated. Correlations that make electrons heavier are left out.", "These are the figures of the magnetic order that is given, and can change much with that order.", "The remaining notes are on the crystal's structure and ground state.", "r²SCAN puts the magnetic metals Cr, Fe and Co too low in energy beside many of their compounds, so one that has been made can seem unstable, most of all where that element is among its competing phases.", "r²SCAN can give a metal moments that are too large, or that the real one lacks, and can choose the wrong order."], "caution": "The crystal's structure or ground state is in some doubt; see the notes after the results.", "values": {"plasma_frequency_eV": 2.48, "rms_fermi_velocity_1e5_m_per_s": 1.82, "resistivity_times_mean_free_path_1e-16_ohm_m2": 16.6, "lowest_plasma_frequency_eV": 1.98, "highest_plasma_frequency_eV": 2.69, "resistivity_times_mean_free_path_along_best_axis_1e-16_ohm_m2": 13.8, "resistivity_times_mean_free_path_along_worst_axis_1e-16_ohm_m2": 28.4}, "structure": {"cell": {"a": 3.628, "c": 7.751}, "sites": [["Fe", "4d", 0, 0.5, 0.25], ["Mn", "2a", 0, 0, 0], ["Ga", "2b", 0, 0, 0.5]], "relaxed_in": "r²SCAN", "starting_structure": "a calculated one from the Materials Project"}, "ground_state": {"method": "r²SCAN", "program": "dft", "energy_above_hull_meV_per_atom": 88, "magnetic_order": "antiferromagnetic", "kind_of_order_is_decided_in_this_method": false}, "notes_on_the_results": {"notes": ["The plasma frequency is 2.69 eV in the ab plane and 1.98 along c, with a root mean square of 2.48. On their own k-mesh, these sums have 0.90 states per eV and atom at the Fermi level.", "The resistivity times λ is 13.8 × 10⁻¹⁶ Ω m² in the ab plane and 28.4 along c, with a harmonic mean of 16.6.", "The remaining notes are on the crystal's structure and ground state.", "The crystal's relaxation began in space group Fm-3m with 4 atoms in the primitive cell, and didn't keep that symmetry.", "The magnetic order is undecided, since a start with parallel spins from this structure ends lower.", "Relaxed from the crystal's structure, a start with parallel spins ends as low or lower, so the magnetic order is in doubt."]}, "run_times": {"this_property": ["r²SCAN single point with band energies, 3 runs (8 atoms, 968 k-points, spin-polarised): from 19 s (bands at 195 k-points) to 32 s (bands at 320 k-points) on 16 vCPUs (AMD EPYC), summing to 75 s.", "BoltzTraP2, band interpolation and Boltzmann transport, 2 runs (8 atoms, 12 bands): 5 s (75 irreducible k-points) and 5 s (195 irreducible k-points) on 4 vCPUs (AMD EPYC).", "Together these used 21 vCPU-minutes."]}}